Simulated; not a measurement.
{"formula": "Ta2As", "space_group": "Pnnm", "property": "orbital make-up of the electronic states", "method": {"name": "r²SCAN, with Löwdin's projections of the states", "program": "our DFT code", "known_error": "In our tests on 61 crystals, our DFT code and VASP agreed within 0.05 eV on a centre and 1 point on a share nine times in ten, but another choice of orbitals often changes a share by 10 to 60% of itself, and typically moves a centre by 0.1 eV, or by 0.3 for an early metal's d and 0.7 for a metal's p."}, "notes": ["Our DFT code projects the states on free atoms' orbitals, made orthogonal by Löwdin's method, and our own script averages over energy, so counts and shares are approximate.", "A shell's centre is the mean energy of the middle 80% of its filled states, over all its element's atoms, and its marks are the means around their 10% and 90% points. Its count includes its share of the bonds, so a formally empty shell has one too.", "Energies are from the Fermi level, and states are counted down to −17 eV. A shell may have gaps between its marks, so its centre is a mean and needn't be a level. Weight in a distant band can pull a mark far out, and the centre too.", "Densities of states are of both spins, and are converged to about 5%, except beside narrow peaks and in dips. Those at the Fermi level are averaged over about 0.1 eV, so beside a steep edge they take in its tail.", "The rest of the states lies in shells that aren't named, such as most elements' outer s, or in no orbital, as between the atoms. Most metals' empty p shells aren't projected on, so their neighbours' counts and shares take in part of that weight.", "These states are calculated without spin–orbit coupling, which would split Ta 5d."], "values": {"filled_shells": {"Ta 5d": {"electrons_per_atom": 4.1, "centre_eV": -2.97, "lower_mark_eV": -7.0, "upper_mark_eV": -0.9}, "As 4s": {"electrons_per_atom": 1.4, "centre_eV": -13.11, "lower_mark_eV": -14.0, "upper_mark_eV": -9.5}, "As 4p": {"electrons_per_atom": 3.6, "centre_eV": -5.34, "lower_mark_eV": -7.4, "upper_mark_eV": -2.8}}, "states_at_the_fermi_level_per_eV_per_atom": 0.41, "mean_states_per_eV_per_atom_in_ranges_from_the_fermi_level": {"−1.5 to 0 eV": 0.44, "−0.3 to 0 eV": 0.35, "0 to 0.3 eV": 0.47, "0 to 1.5 eV": 0.6}, "shares_at_the_fermi_level_percent": {"Ta 5d": 87, "As 4p": 6, "As 4s": 1, "the rest": 6}, "states_at_the_fermi_level_per_eV_per_atom_of_its_element": {"Ta 5d": 0.53, "As 4s": 0.013, "As 4p": 0.078}}, "structure": {"cell": {"a": 11.883, "b": 14.802, "c": 3.476}, "sites": [["Ta", "4g", 0.0274, 0.1099, 0], ["Ta", "4g", 0.0873, 0.5792, 0], ["Ta", "4g", 0.307, 0.7034, 0], ["Ta", "4g", 0.3585, 0.4776, 0], ["Ta", "4g", 0.386, 0.9279, 0], ["Ta", "4g", 0.4173, 0.2432, 0], ["As", "4g", 0.0768, 0.2962, 0], ["As", "4g", 0.1891, 0.8494, 0], ["As", "4g", 0.2524, 0.0816, 0]], "relaxed_in": "r²SCAN", "starting_structure": "a calculated one from the Materials Project"}, "ground_state": {"method": "r²SCAN", "program": "our DFT code", "energy_above_hull_meV_per_atom": 11, "magnetic_order": "none"}, "notes_on_the_results": {"notes": ["Within 1.5 eV of the Fermi level the density of states, per eV and atom and averaged over about 0.1 eV, is highest (0.74) at +1.35 eV. Within 1.5 eV of the Fermi level it is lowest (0.30) at −0.50 eV."]}, "run_times": {"this_property": ["Our DFT code, r²SCAN single point with density of states (36 atoms, 90 k-points, 570-point k-mesh for the density of states): 4.0 min on 16 vCPUs (AMD EPYC)."]}}